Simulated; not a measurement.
{"formula": "ZrV2Te6", "space_group": "C2/m", "property": "magnetic ground state among collinear orders", "method": {"name": "r²SCAN+rVV10", "program": "dft", "known_error": "On metals of V to Ni other than oxides and halides in our tests, it told rightly whether a magnet has a net moment or is an antiferromagnet in 82 of 96, made strong magnets' net moments 14% too large on average, and gave moments to 13 of 22 that have no magnetic order. Its competing phases and elements may have used any of our builds. Put on one zero, their energies agreed within 0.13 meV per atom in nine of ten, but about one magnetic run in fifty ended in another state."}, "notes": ["The moments are spins alone, and a site's is that within a sphere whose radius is about 0.4 of its atom's shortest bond.", "A label such as Te1 counts that element's sites, in the structure's order.", "The values with spin–orbit coupling rest on a further run, with no atom moved and the spins started along c. All the others leave it out.", "The polarisation is averaged over about 0.1 eV.", "Moments that are too large can reverse the polarisation's sign, as they do in iron.", "In our tests, without rVV10, r²SCAN made most magnetic metals' net moments too large, a few by over half. A weak moment can be several times too large, and even a large one may not be real."], "caution": "Some of these results are doubtful; see the notes after them.", "structure": {"cell": {"a": 14.754, "b": 3.743, "c": 9.378, "beta": 106.87}, "sites": [["Zr", "2a", 0, 0, 0], ["V", "4i", 0.3447, 0, 0.6809], ["Te", "4i", 0.0211, 0, 0.3162], ["Te", "4i", 0.2979, 0, 0.3732], ["Te", "4i", 0.3502, 0, 0.9752]], "relaxed_in": "r²SCAN+rVV10", "starting_structure": "a calculated one from the Alexandria database"}, "values": {"magnetic_order": "ferromagnetic", "kind_of_order_is_decided_in_this_method": false, "net_moment_μB_per_formula_unit": 3.09, "magnetisation_T": 0.15, "site_moments_μB": {"Zr": 0.07, "V": 1.73, "Te1": -0.13, "Te2": -0.12, "Te3": -0.05}, "spin_polarisation_at_fermi_level_percent": 50, "with_spin_orbit": {"sizes_of_spin_moments_μB": {"V": 1.76}, "net_spin_moment_μB_per_formula_unit": 3.22}, "without_it_on_the_same_k_points": {"sizes_of_spin_moments_μB": {"V": 1.74}, "net_spin_moment_μB_per_formula_unit": 3.18}, "list_of_orders": [{"order": "parallel spins", "energy_meV_per_magnetic_atom": 0}, {"order": "spins opposed in none of the V–V pairs at 3.74 Å, none at 4.16 Å, none at 6.40 Å and all at 6.45 Å", "energy_meV_per_magnetic_atom": 4.7}, {"order": "spins opposed in none of the V–V pairs at 3.74 Å, none at 4.16 Å, all at 6.40 Å and none at 6.45 Å", "energy_meV_per_magnetic_atom": 18.3}, {"order": "spins opposed in none of the V–V pairs at 3.74 Å, none at 4.16 Å, all at 6.40 Å and all at 6.45 Å", "energy_meV_per_magnetic_atom": 27}, {"order": "spins opposed in all of the V–V pairs at 3.74 Å, half at 4.16 Å, all at 6.40 Å and all at 6.45 Å", "energy_meV_per_magnetic_atom": 42}]}, "ground_state": {"method": "r²SCAN+rVV10", "program": "dft", "energy_above_hull_meV_per_atom": 90}, "notes_on_the_results": {"notes": ["By their coarse meshes of k-points, the list's energies can be several meV off.", "The magnetic order is undecided, since the lowest states are too close to rank with confidence. One of them has opposed spins and no net moment, and the values are for another.", "This is the lowest state found from 14 collinear starts. The list's distances and energies, per V, are from rougher runs with fewer k-points, on the structure relaxed from parallel spins. With the two compared states relaxed and with the full k-points, the best other state lies 3.7 meV per V higher. The list leaves out further states, from +40 up."]}}